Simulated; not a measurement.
{"formula": "Sr2ZnF6", "space_group": "P2_1/c", "property": "elastic stiffness", "method": {"name": "r²SCAN, from the stresses under strains of about 1% with the atoms relaxed, at 0 K", "program": "dft", "known_error": "In our tests of r²SCAN on semiconductors and insulators without moments, the bulk modulus was typically 6% from the measured one (167 crystals), and the shear modulus 4%, mostly too high (57)."}, "notes": ["The constants are the independent ones, in Voigt's notation, with x along a and y in the plane of a and b.", "The first three moduli are a polycrystal's, as Hill's means of Reuss's and Voigt's bounds, and they give the sound speeds and the Debye temperature. The hydrostatic bulk modulus is a single crystal's, in the limit of zero pressure. The minimum conductivity is Cahill's estimate of what vibrations alone would carry in the same solid fully disordered, at high temperature, and isn't the crystal's.", "An elastically stable crystal can still have unstable vibrations.", "The remaining notes are on the crystal's structure and ground state.", "The gap of a halide in r²SCAN is typically 25 to 35% too narrow, by our tests."], "values": {"bulk_modulus_GPa": 44.2, "shear_modulus_GPa": 22.8, "young_modulus_GPa": 58.4, "poisson_ratio": 0.28, "elastically_stable": true, "elastic_constants_GPa": {"C11": 43.0, "C12": 37.9, "C13": 26.7, "C22": 96.8, "C23": 47.6, "C33": 81.1, "C44": 31.3, "C55": 23.5, "C66": 32.8, "C15": 0.5, "C25": -1.7, "C35": 8.0, "C46": 2.4}, "density_g_per_cm3": 4.42, "hydrostatic_bulk_modulus_GPa": 39.0, "bulk_modulus_bounds_GPa": [39.0, 49.5], "shear_modulus_bounds_GPa": [20.8, 24.8], "universal_anisotropy_index": 1.2, "bulk_over_shear_modulus": 1.94, "young_moduli_along_x_y_z_GPa": [27.0, 53.3, 52.3], "linear_compressibilities_along_x_y_z_per_TPa": [19.9, -0.66, 6.44], "longitudinal_sound_speed_km_per_s": 4.11, "transverse_sound_speed_km_per_s": 2.27, "mean_sound_speed_km_per_s": 2.53, "debye_temperature_K": 307, "minimum_lattice_thermal_conductivity_W_per_m_K": 0.8}, "structure": {"cell": {"a": 5.382, "b": 6.508, "c": 9, "beta": 122.34}, "sites": [["Sr", "4e", 0.281, 0.1032, 0.7403], ["Zn", "2a", 0, 0, 0], ["F", "4e", 0.128, 0.0445, 0.2481], ["F", "4e", 0.2017, 0.7148, 0.0631], ["F", "4e", 0.3653, 0.1487, 0.0508]], "relaxed_in": "r²SCAN", "starting_structure": "a calculated one from the Alexandria database"}, "ground_state": {"method": "r²SCAN", "program": "dft", "energy_above_hull_meV_per_atom": 50, "magnetic_order": "none"}, "run_times": {"this_property": ["r²SCAN relaxation in a fixed cell for the elastic constants, 9 runs (18 atoms, 72 k-points): from 5 s (1 step) to 25 s (4 steps) on 16 vCPUs, summing to 1.8 min."]}}